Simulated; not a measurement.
{"formula": "SrCaCu2F8", "space_group": "I-4", "property": "magnetic ground state among collinear orders", "method": {"name": "r²SCAN", "program": "dft", "known_error": "On insulators without a U in our tests, it told rightly whether a magnet has a net moment or is an antiferromagnet in 124 of 135, missed measured ordered moments by 0.4 μB on average, and gave an order to 9 of 22 that really have none. Its competing phases and elements may have used one too. Put on one zero, their energies agreed within 0.13 meV per atom in nine of ten, but about one magnetic run in fifty ended in another state."}, "notes": ["The moments are spins alone, and a site's is that within a sphere whose radius is about 0.4 of its atom's shortest bond.", "A label such as Cu1 counts that element's sites, in the structure's order."], "caution": "Some of these results are doubtful; see the notes after them.", "values": {"magnetic_order": "ferrimagnetic", "kind_of_order_is_decided_in_this_method": true, "net_moment_μB_per_formula_unit": 0.0, "site_moments_μB": {"Cu1": 0.77, "Cu2": -0.77, "F1": 0.05, "F2": -0.05}, "list_of_orders": [{"order": "the ground state's order (spins opposed in all of the Cu1–Cu2 pairs at 3.83 Å, none of the Cu1–Cu1 pairs at 5.54 Å and none of the Cu2–Cu2 pairs at 5.54 Å)", "energy_meV_per_magnetic_atom": -1.0}, {"order": "spins opposed in 1/4 of the Cu1–Cu2 pairs at 3.83 Å, half of the Cu1–Cu1 pairs at 5.54 Å and half of the Cu2–Cu2 pairs at 5.54 Å", "energy_meV_per_magnetic_atom": -0.7}, {"order": "spins opposed in half of the Cu1–Cu2 pairs at 3.83 Å, none of the Cu1–Cu1 pairs at 5.54 Å and none of the Cu2–Cu2 pairs at 5.54 Å", "energy_meV_per_magnetic_atom": -0.5}, {"order": "parallel spins", "energy_meV_per_magnetic_atom": 0}]}, "structure": {"cell": {"a": 5.539, "c": 10.559}, "sites": [["Sr", "2a", 0, 0, 0], ["Ca", "2c", 0, 0.5, 0.25], ["Cu", "2b", 0, 0, 0.5], ["Cu", "2d", 0, 0.5, 0.75], ["F", "8g", 0.1286, 0.2946, 0.4405], ["F", "8g", 0.1558, 0.7864, 0.8034]], "relaxed_in": "r²SCAN", "starting_structure": "a calculated one from the Alexandria database"}, "ground_state": {"method": "r²SCAN", "program": "dft", "energy_above_hull_meV_per_atom": 80}, "notes_on_the_results": {"notes": ["By their coarse meshes of k-points, the list's energies can be several meV off.", "Its opposed Cu moments are equal, as in an antiferromagnet, and it counts as ferrimagnetic only because no symmetry relates their sites. Spins are opposed in all of the Cu1–Cu2 pairs at 3.83 Å and in none of the Cu1–Cu1 pairs at 5.54 Å.", "This is the lowest state found from eight collinear starts. The list's distances and energies, per Cu, are from rougher runs with fewer k-points, on the structure relaxed from parallel spins. With the full k-points, and relaxed only where that promised a gain, this state lies 1.0 meV per Cu below parallel spins. Relaxing this order promised next to no gain, so its structure is the one to which the parallel start relaxed. The list leaves out further states, from −0.5 up.", "Without a U, the gap in r²SCAN of a compound with moments on an open d shell can be several times too narrow."]}}